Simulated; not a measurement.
{"formula": "Ba5SnTe6", "space_group": "C2/m", "property": "point defect", "of": {"defect": "Ba on Sn's site"}, "method": {"name": "HSE06 supercell at one k-point, with the atoms held where r²SCAN+rVV10 left them after a search in PBEsol, and corrected for its size", "program": "VASP 6.6.1, with our DFT code for the band gap and the permittivities, and pydefect 0.10.1 for the correction"}, "notes": ["Charges from +2 to −2 were calculated, in a supercell of 48 atoms whose images lie 12.9 Å apart. There, at one mean-value k-point, away from Γ, VASP relaxed 17 defect structures with PBEsol, and then, with r²SCAN+rVV10, the best at each charge that the defect held. A relaxation stops, often at its first step in the second functional, once it is predicted to gain under 4 meV more in the first or 8 meV in the second, and that gain is counted. One that runs out of steps may have up to 50 meV left. The size correction (after Kumagai and Oba) uses a static permittivity of 24 to 33 by axis.", "An electron that might trap itself beside it wasn't sought. Only the nearest neighbours are listed, so longer bonds may be left out.", "The remaining notes are on the crystal's structure and ground state.", "The gap in r²SCAN+rVV10 is typically 20 to 30% too narrow, by our tests.", "With spin–orbit coupling a gap in r²SCAN+rVV10 is usually too narrow, so it needn't be nearer the real one than the gap without."], "caution": "Some of these results are doubtful; see the notes after them.", "structure": {"cell": {"a": 8.472, "b": 14.67, "c": 8.472, "beta": 109.51}, "sites": [["Ba", "2a", 0, 0, 0], ["Ba", "4g", 0, 0.3315, 0], ["Ba", "4h", 0, 0.1661, 0.5], ["Sn", "2d", 0, 0.5, 0.5], ["Te", "4i", 0.2618, 0, 0.7429], ["Te", "8j", 0.2403, 0.34, 0.7414]], "relaxed_in": "r²SCAN+rVV10", "starting_structure": "a calculated one from the Alexandria database"}, "values": {"host_band_gap_eV": 2.3, "stable_charges": [0], "further_charges_may_be_stable": true, "transition_levels": []}, "ground_state": {"method": "r²SCAN+rVV10", "program": "our DFT code", "energy_above_hull_meV_per_atom": 37, "magnetic_order": "none"}, "notes_on_the_results": {"notes": ["VASP then ran HSE06 on two of the defect's structures and on the perfect cell, with the atoms held. Those are the states that were stable in r²SCAN or might become so, and the hybrid hasn't tested any other charge. The valence-band top is the perfect cell's highest level, moved by r²SCAN's step from its k-point to the true top, and the gap of 2.3 eV is HSE06's by our DFT code. These values leave out spin–orbit coupling, which narrows the ground state's gap by 0.13 eV.", "The study in r²SCAN has these doubts. A hole traps itself beside it by 0.27 eV, and in the perfect crystal by perhaps 0.27 eV, so the defect hardly binds it, and the energy and levels at a charge of +1 aren't counted. The hybrid ran only on its structures, so a level beside a charge of +1 isn't settled here either.", "The defect is neutral at every Fermi level, with no level found in the gap. No positive state was found to be stable in the gap. No negative state was found to be stable in the gap.", "Counting from the valence-band top, the study from r²SCAN+rVV10's energies, in the same gap, has (+1/0) at 0.27 eV. That study's energy at a charge of +1 isn't plain r²SCAN's, whose self-interaction tends to spread a carrier. The trapped hole's energy is taken from its orbital, as calculated in the same structure without that carrier. Not all of that study's levels are settled.", "At a charge of 0, it has 6 Te at 3.48 Å, where Sn had 6 Te at 3.33 Å.", "In HSE06 some of the charge is in a band at a charge of +1, so that state is left out.", "These further numbers aren't settled. A state at a charge of +1 isn't counted, since some of the charge is in a band. If it is counted, then by HSE06's own states, at +1 and 0, (+1/0) lies 0.19 eV above the valence-band top. The energy of so spread a hole depends on the cell. At its one k-point, the perfect crystal's highest filled level lies 0.00 eV below the valence-band top, and the hole gains up to 0.07 eV by exchange with itself."], "on_the_method": {"known_error": "This sort of defect wasn't checked systematically, but donors' levels deeper than 0.1 eV were 0.3 eV from measured ones on average, and anion vacancies' 0.5 eV."}}, "run_times": {"this_property": ["Our DFT code, r²SCAN single point, 2 runs (12 atoms): 12 s (3×3×3 k-mesh) and 26 s (84 k-points) on 4 vCPUs (AMD EPYC).", "Our DFT code, r²SCAN single point with band energies, 2 runs (12 atoms, 3×3×3 k-mesh): 12 s (bands at 37 k-points) and 16 s (bands at 52 k-points) on 16 vCPUs (AMD EPYC).", "Our DFT code, r²SCAN single point with band energies (12 atoms, 3×3×3 k-mesh, bands at 10 k-points): 16 s on 4 vCPUs (AMD EPYC).", "Our DFT code, HSE06 single point with band energies, 2 runs (12 atoms, 3×3×3 k-mesh): 2.9 min (bands at 1 k-point) and 3.9 min (bands at 4 k-points) on 16 vCPUs (AMD EPYC).", "Our DFT code, r²SCAN single point with band energies (12 atoms, 36 k-points, bands at 4 k-points): 23 s on 4 vCPUs (AMD EPYC).", "Our DFT code, r²SCAN DFPT Γ-point phonons, permittivity and Born charges with their ground state (12 atoms, 32 k-points, further k-points of its own for the field's response): 67 s on 16 vCPUs (AMD EPYC).", "Our DFT code, r²SCAN DFPT Γ-point phonons with their ground state (12 atoms, 5×5×5 k-mesh): 1.8 min on 16 vCPUs (AMD EPYC).", "pydefect, finite-size charge corrections, 18 runs: 2 to 3 s each on 4 vCPUs, summing to 38 s.", "Its runs, timed or not, include those on the perfect crystal, and the semilocal search for the defect's structures."]}}